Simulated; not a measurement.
{"formula": "AgTaO3", "space_group": "R-3c", "property": "point defect", "of": {"defect": "N on O's site"}, "method": {"name": "HSE06 supercell at one k-point, with the atoms held where r²SCAN left them after a search in PBEsol, and corrected for its size", "program": "VASP 6.6.1, with our DFT code for the band gap and the permittivities, and pydefect 0.10.1 for the correction"}, "notes": ["In such a compound of Ta, HSE06's gap may be too wide as well as too narrow, and the levels' depths err with it.", "The remaining notes are on the crystal's structure and ground state.", "r²SCAN puts Cu's and Ag's filled d levels too high, so such a compound's gap is typically 0.8 to 1.5 eV too narrow, and can close."], "caution": "Some of these results are doubtful; see the notes after them.", "values": {"host_band_gap_eV": 3.37, "stable_charges": null, "transition_levels": [{"charges": "+3/-1", "above_valence_band_eV": null, "below_conduction_band_eV": null}]}, "structure": {"cell": {"a": 5.522, "c": 13.763}, "sites": [["Ag", "6a", 0, 0, 0.25], ["Ta", "6b", 0, 0, 0], ["O", "18e", 0.442, 0, 0.25]], "relaxed_in": "r²SCAN", "starting_structure": "a calculated one from the Materials Project"}, "ground_state": {"method": "r²SCAN", "program": "our DFT code", "energy_above_hull_meV_per_atom": 0, "magnetic_order": "none"}, "notes_on_the_results": {"notes": ["Charges from +3 to −1 were calculated, in a supercell of 60 atoms whose images lie 9.6 Å apart. There, at one mean-value k-point, away from Γ, VASP relaxed 16 defect structures with PBEsol, and then, with r²SCAN, the best at each charge that the defect held. A relaxation stops, often at its first step in the second functional, once it is predicted to gain under 4 meV more in the first or 8 meV in the second, and that gain is counted. One that runs out of steps may have up to 50 meV left. The size correction (after Kumagai and Oba) uses a static permittivity taken as over 200. In our DFT code's perturbation theory with r²SCAN a polar vibration is too near zero in frequency to fix the permittivity, and that vibration is taken as real and very soft.", "VASP then ran HSE06 on six of the defect's structures and on the perfect cell, with the atoms held. Those are the states that were stable in r²SCAN or might become so, and the hybrid hasn't tested any other charge. The valence-band top is the perfect cell's highest level, moved by r²SCAN's step from its k-point to the true top, and the gap of 3.4 eV is HSE06's by our DFT code. These values leave out spin–orbit coupling, which narrows the ground state's gap by 0.06 eV.", "The study in r²SCAN has these doubts. At a charge of +1, but for the move of the valence-band top to HSE06's, holes are bound hardly more deeply than in the perfect crystal, if at all, and may lie on the host. So that charge isn't counted. Whether a charge more positive than −1 is stable isn't known, since that turns on an energy that this method can't give. The hybrid ran only on its structures, so a level beside a charge of +1 isn't settled here either.", "As the Fermi level rises through the gap, the defect's charge seems to go from +3 to −1. (+3/−1) isn't settled, and came out 1.27 eV above the valence-band top and 2.10 eV below the conduction-band bottom. It takes more than one electron at once (negative U), and there the charge +2 lies 0.88 eV higher, +1 lies 0.05 eV higher and 0 lies 0.05 eV higher.", "Counting from the valence-band top, the study from r²SCAN's energies, in the same gap, has (+3/+1) at 1.25 eV; (+1/−1) at 1.43 eV. Not all of that study's levels are settled.", "At a charge of −1, it has 2 Ta at 1.94 Å and 1 Ag at 2.28 Å, where O had 2 Ta at 1.99 Å and 1 Ag at 2.44 Å. At a charge of +3, it has 1 O at 1.34 Å and 1 Ta at 2.12 Å, where O had 2 Ta at 1.99 Å (of which 1 Ta is now 3.37 Å away), and lies 1.4 Å off the site.", "At a charge of +3, HSE06 leaves a force of 1.1 eV/Å, net of any in the perfect cell, on an atom, so that state might gain up to some tenths of an eV by relaxing.", "No charge more positive than +3 was calculated, though it may reach one, so a level may be missing. Only the nearest neighbours are listed, so longer bonds may be left out."], "on_the_method": {"known_error": "Only two deep acceptors' levels were checked, which were 0.06 and 0.13 eV deeper than measured."}}, "run_times": {"this_property": ["Our DFT code, HSE06 single point with band energies (10 atoms, 4×4×4 k-mesh, bands at 2 k-points): 22 s on 16 vCPUs (AMD EPYC).", "Our DFT code, r²SCAN single point with band energies (10 atoms, 196 k-points, bands at 4 k-points): 9 s on 4 vCPUs (AMD EPYC).", "Our DFT code, r²SCAN DFPT Γ-point phonons, permittivity and Born charges with their ground state (10 atoms, 5×5×5 k-mesh, further k-points of its own for the field's response): 20 s on 16 vCPUs (AMD EPYC).", "Our DFT code, r²SCAN DFPT Γ-point phonons with their ground state (10 atoms, 8×8×8 k-mesh): 35 s on 16 vCPUs (AMD EPYC).", "pydefect, finite-size charge corrections, 29 runs: 2 to 3 s each on 4 vCPUs, summing to 67 s.", "Its runs, timed or not, include those on the perfect crystal, and the semilocal search for the defect's structures."]}}